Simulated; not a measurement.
{"conductor": "Cu (fcc)", "boundary": "Σ3 (112)[1-10] symmetric tilt boundary", "disorientation_deg": 60.0, "guest": "N", "series": ["The resistance that guests add to the Σ3 (112)[1-10] symmetric tilt boundary of Cu (fcc)", "The resistance that N adds to conductors' grain boundaries"], "method": "Landauer transmission at zero bias between two semi-infinite perfect crystals, from plane-wave PAW DFT in our DFT code, in r²SCAN, PBEsol and LAK (the meta-GGA of Lebeda, Aschebrock and Kümmel), all on one structure. The junction's potential comes from a slab of 80 atoms, with about 15 Å or more of each crystal, k-points that span 38 Å or more, a Gaussian smearing of 0.1 eV and no search for lower electronic states. Each crystal's potential comes from a bulk run of its own. The plane waves fade out smoothly around 510 eV in r²SCAN, 480 eV in PBEsol and 570 eV in LAK. The conductance per area, G, is averaged over the electrons' energies at 300 K, with the atoms at rest, and is summed over 728 inequivalent k-points in r²SCAN, which the program refined. With G₁ and G₂ the perfect crystals' ballistic conductances, the specific resistance is 1/G − (1/G₁ + 1/G₂)/2, a formula that takes the arriving electrons' directions to be randomised. 1 fΩ m² is 10⁻¹⁵ Ω m². Those sizes and methods are of the cell with 6.39 guests per nm². The clean boundary has the same cutoffs, in its own repeat.", "structure_found_by": "The clean boundary is flat, ordered and at 0 K. 1,000 trials on interatomic potentials, ranked by the learned potential PET-MAD, proposed its forms. r²SCAN relaxed the best in a periodic bicrystal, whose boundaries are about 21 Å apart, and this is the lowest that ended soundly, or the simplest that ties with it. It was then set between two perfect crystals at r²SCAN's lattice, which were held at the offset of that bicrystal's grains, and r²SCAN relaxed the 27 Å between them again, in a slab with about 7 Å or more of each. At 1.6 guests per nm², a learned potential proposed the guest's sites, r²SCAN relaxed 7 of them, and the lowest sound one was taken. Each denser cell starts from that site in a smaller repeat, with no new search, so it needn't be the lowest form at its coverage, and whether it would form wasn't calculated. Every cell was relaxed as a bicrystal with guests at one of its two boundaries, whose grains could part and slide, and then between perfect crystals as the clean one was. The guests are an ordered array, and not a random one. The dilute guest had no moment over 0.1 μB, so no cell has spin.", "tests": "On 15 ordered grain boundaries in 11 conductors, 25 Å of each crystal in the slab changed the resistance by at most 0.5%. Relaxing a region about 10 Å thicker around each of those boundaries changed its resistance by at most 2%. As a second code, SIESTA with TBtrans repeated 200 of our smaller ordered boundaries in PBEsol, on the same structures and by the same formula. Of those, 95 had a guest, and 183 were drawn at random. It gave no result on 2 more. Our DFT code's whole resistance differed from SIESTA's by a median 1.3%, and by at most 20%. In seven null tests, in which the guest was the host's own atom in a shaken supercell, the resistance came within 1.5% of the clean boundary's, and our margin for a real change is twice that. Without the refined run, what the guests add in the main method moved by a median 0.2% of the clean boundary's resistance, and by at most 3%, in 51 cells of 19 cases. A null test at copper's coherent twin was then 3.6% off, so without that run the margin is 7% at a boundary that reflects under a tenth.", "lab_check": "We found no usable measurement of what a known amount of an impurity adds to a boundary's resistance. On elemental metals' clean boundaries this method missed its lab check, as in earlier studies, since real polycrystals resisted up to several times as much.", "the_dilute_site": {"about": "In r²SCAN, PBEsol and RPBE, on r²SCAN's structures, scaled to each method's lattice, at a fixed length and at 0 K. A negative energy favours the boundary over the guest's lowest site in the bulk. In 20 tests, twice the area moved such an energy by about 0.04 eV on average (3 to 6% of the mean size), and by 0.2 eV at most. The lab check above isn't of these energies.", "sort": "an added atom", "distance_from_the_boundary's_plane_A": 0.14, "segregation_energy_eV": {"r²SCAN": -0.39, "PBEsol": -0.37, "RPBE": -0.3}}, "by_coverage": [{"guests_per_nm2": 1.6, "guests'_spacing_along_their_rows_and_between_those_A": [8.0, 7.8], "doubts": ["Some of these results are doubtful; see the notes after them."], "results": {"r²SCAN": {"specific_resistance_fOhm_m2": 0.363, "conductance_per_fOhm_m2": 0.7998, "perfect_crystal's_ballistic_conductance_per_fOhm_m2": 1.13, "percent_of_channels_reflected": 29.0, "program's_estimate_of_the_k_sum's_error_in_the_conductance_percent": 0.5}, "PBEsol": {"specific_resistance_fOhm_m2": 0.358, "conductance_per_fOhm_m2": 0.8033, "perfect_crystal's_ballistic_conductance_per_fOhm_m2": 1.13, "percent_of_channels_reflected": 28.8, "program's_estimate_of_the_k_sum's_error_in_the_conductance_percent": 0.5}, "LAK": {"specific_resistance_fOhm_m2": 0.371, "conductance_per_fOhm_m2": 0.7931, "perfect_crystal's_ballistic_conductance_per_fOhm_m2": 1.12, "percent_of_channels_reflected": 29.4, "program's_estimate_of_the_k_sum's_error_in_the_conductance_percent": 0.5}}, "clean_boundary's_specific_resistance_fOhm_m2": {"r²SCAN": 0.105, "PBEsol": 0.104, "LAK": 0.109}, "added_resistance_fOhm_m2": {"r²SCAN": 0.258, "PBEsol": 0.254, "LAK": 0.262}, "added_as_percent_of_the_clean": {"r²SCAN": 245, "PBEsol": 244, "LAK": 240}, "agreement": "All 3 methods with a value have it raise the resistance, by 240% to 245%.", "in_r²SCAN": {"guest's_neighbours_within_1.25_times_its_shortest_bonds_A": {"Cu": [1.95, 1.96, 1.96, 1.96, 1.96, 1.96]}, "widening_over_the_clean_boundary_A": 0.16, "grains'_slide_from_the_start_A": 0.14, "largest_change_in_a_distance_under_3.5_A_from_the_start_A": 0.06, "guest's_Bader_charge_e": -1.22}, "notes_on_the_results": {"doubts": ["In r²SCAN and PBEsol and LAK this cell or the clean one lacks the second, refined self-consistent run, so their difference is less sure."]}}, {"guests_per_nm2": 3.19, "guests'_spacing_along_their_rows_and_between_those_A": [5.1, 6.2], "doubts": ["Some of these results are doubtful; see the notes after them."], "results": {"r²SCAN": {"specific_resistance_fOhm_m2": 0.623, "conductance_per_fOhm_m2": 0.6622, "perfect_crystal's_ballistic_conductance_per_fOhm_m2": 1.13, "percent_of_channels_reflected": 41.3, "program's_estimate_of_the_k_sum's_error_in_the_conductance_percent": 0.6}, "PBEsol": {"specific_resistance_fOhm_m2": 0.608, "conductance_per_fOhm_m2": 0.6696, "perfect_crystal's_ballistic_conductance_per_fOhm_m2": 1.13, "percent_of_channels_reflected": 40.7, "program's_estimate_of_the_k_sum's_error_in_the_conductance_percent": 0.5}, "LAK": {"specific_resistance_fOhm_m2": 0.639, "conductance_per_fOhm_m2": 0.6542, "perfect_crystal's_ballistic_conductance_per_fOhm_m2": 1.12, "percent_of_channels_reflected": 41.8, "program's_estimate_of_the_k_sum's_error_in_the_conductance_percent": 0.5}}, "clean_boundary's_specific_resistance_fOhm_m2": {"r²SCAN": 0.105, "PBEsol": 0.104, "LAK": 0.109}, "added_resistance_fOhm_m2": {"r²SCAN": 0.518, "PBEsol": 0.504, "LAK": 0.53}, "added_as_percent_of_the_clean": {"r²SCAN": 493, "PBEsol": 484, "LAK": 486}, "agreement": "All 3 methods with a value have it raise the resistance, by 484% to 493%.", "in_r²SCAN": {"guest's_neighbours_within_1.25_times_its_shortest_bonds_A": {"Cu": [1.96, 1.96, 1.97, 1.97, 1.97, 1.99]}, "widening_over_the_clean_boundary_A": 0.26, "grains'_slide_from_the_start_A": 0.23, "largest_change_in_a_distance_under_3.5_A_from_the_start_A": 0.6, "guest's_Bader_charge_e": -1.21}, "notes_on_the_results": {"doubts": ["In r²SCAN and PBEsol and LAK this cell or the clean one lacks the second, refined self-consistent run, so their difference is less sure."]}}, {"guests_per_nm2": 6.39, "guests'_spacing_along_their_rows_and_between_those_A": [2.5, 6.2], "doubts": ["Some of these results are doubtful; see the notes after them."], "results": {"r²SCAN": {"specific_resistance_fOhm_m2": 0.814, "conductance_per_fOhm_m2": 0.5882, "perfect_crystal's_ballistic_conductance_per_fOhm_m2": 1.13, "percent_of_channels_reflected": 47.9, "program's_estimate_of_the_k_sum's_error_in_the_conductance_percent": 0.6}, "PBEsol": {"specific_resistance_fOhm_m2": 0.804, "conductance_per_fOhm_m2": 0.5919, "perfect_crystal's_ballistic_conductance_per_fOhm_m2": 1.13, "percent_of_channels_reflected": 47.6, "program's_estimate_of_the_k_sum's_error_in_the_conductance_percent": 0.6}, "LAK": {"specific_resistance_fOhm_m2": 0.822, "conductance_per_fOhm_m2": 0.5848, "perfect_crystal's_ballistic_conductance_per_fOhm_m2": 1.13, "percent_of_channels_reflected": 48.1, "program's_estimate_of_the_k_sum's_error_in_the_conductance_percent": 0.6}}, "clean_boundary's_specific_resistance_fOhm_m2": {"r²SCAN": 0.105, "PBEsol": 0.104, "LAK": 0.109}, "added_resistance_fOhm_m2": {"r²SCAN": 0.709, "PBEsol": 0.7, "LAK": 0.713}, "added_as_percent_of_the_clean": {"r²SCAN": 675, "PBEsol": 673, "LAK": 653}, "agreement": "All 3 methods with a value have it raise the resistance, by 653% to 675%.", "in_r²SCAN": {"guest's_neighbours_within_1.25_times_its_shortest_bonds_A": {"Cu": [1.97, 1.99, 1.99, 2.0, 2.07, 2.07]}, "widening_over_the_clean_boundary_A": 0.37, "grains'_slide_from_the_start_A": 0.37, "largest_change_in_a_distance_under_3.5_A_from_the_start_A": 0.47, "guest's_Bader_charge_e": -1.1}, "notes_on_the_results": {"doubts": ["From its start at the searched site the grains slid by 0.4 Å, and neighbours' distances changed by up to 0.5 Å. So the boundary has changed its form, and the added resistance includes that.", "In r²SCAN and PBEsol and LAK this cell or the clean one lacks the second, refined self-consistent run, so their difference is less sure."]}}], "the_boundary": {"about": "In r²SCAN, for the clean boundary in the periodic bicrystal. A bond joins atoms within 3.05 Å. An atom is disturbed if its neighbours lie, as a root mean square, over a tenth of the shortest bond from their places in either grain.", "lattice_constants_A": [3.576, 3.576, 3.576], "energy_J_m2": 0.663, "excess_volume_A3_per_A2": 0.1, "repeat's_area_A2": 15.7, "the_boundary's_plane_is": "no mirror or glide plane", "disturbed_atoms_per_nm2": 57.5, "net_bonds_missing_per_nm2": 6.4, "shortest_distances_A": {"bicrystal": {"Cu–Cu": 2.41}, "bulk": {"Cu–Cu": 2.53}}}, "structure_at_6.39_guests_per_nm2": {"guest's_place_among_the_atoms_between_counted_from_0": 19, "repeat_in_the_plane_A": [[2.5284, 0.0, 0.0], [0.0, 6.1932, 0.0]], "lower_crystal": {"fills_the_heights_below_A": 7.468, "vectors_A": [[-2.5284, 0.0, 0.0], [0.0, -6.1932, 0.0], [1.2642, -2.0644, 0.7299]], "atoms_A": [["Cu", -0.003, 2.554, 10.752]]}, "atoms_between_A": [["Cu", 2.525, 4.619, 7.831], ["Cu", 1.261, 2.558, 8.562], ["Cu", 2.525, 0.495, 9.288], ["Cu", 1.261, 4.625, 10.018], ["Cu", 2.525, 2.562, 10.75], ["Cu", 1.261, 0.501, 11.474], ["Cu", 2.525, 4.628, 12.203], ["Cu", 1.261, 2.566, 12.944], ["Cu", 2.525, 0.503, 13.66], ["Cu", 1.261, 4.632, 14.389], ["Cu", 2.525, 2.57, 15.143], ["Cu", 1.261, 0.513, 15.841], ["Cu", 2.525, 4.635, 16.567], ["Cu", 1.261, 2.577, 17.357], ["Cu", 2.525, 0.5, 18.003], ["Cu", 1.261, 4.625, 18.763], ["Cu", 2.525, 2.634, 19.599], ["Cu", 1.26, 0.433, 20.154], ["Cu", 1.26, 4.204, 21.239], ["N", -0.004, 1.615, 21.284], ["Cu", 2.525, 6.068, 22.276], ["Cu", 1.26, 2.09, 22.747], ["Cu", 2.525, 4.091, 23.597], ["Cu", 1.26, 6.151, 24.405], ["Cu", 2.525, 2.037, 25.003], ["Cu", 1.26, 4.08, 25.808], ["Cu", 2.525, 6.155, 26.55], ["Cu", 1.26, 2.02, 27.23], ["Cu", 2.525, 4.08, 27.99], ["Cu", 1.261, 6.145, 28.724], ["Cu", 2.525, 2.013, 29.433], ["Cu", 1.261, 4.073, 30.176], ["Cu", 2.525, 6.138, 30.905], ["Cu", 1.261, 2.005, 31.628], ["Cu", 2.525, 4.068, 32.36], ["Cu", 1.261, 6.13, 33.092], ["Cu", 2.525, 2.0, 33.816], ["Cu", 1.261, 4.06, 34.548]], "upper_crystal": {"fills_the_heights_above_A": 34.911, "vectors_A": [[2.5284, 0.0, 0.0], [0.0, 6.1932, 0.0], [-1.2642, 2.0644, 0.7299]], "atoms_A": [["Cu", -0.004, 4.057, 32.356]]}}, "run_times": ["r²SCAN relaxation between two leads, in our DFT code (57 atoms): 13 s on one H200.", "r²SCAN relaxation of a bicrystal and its third vector, in our DFT code, 4 runs (116 to 233 atoms): 107 to 584 s each on 32 vCPUs (AMD EPYC, Intel Xeon).", "r²SCAN relaxation between two leads, in our DFT code, 3 runs (58 to 229 atoms): 167 to 1,244 s each on 32 vCPUs (AMD EPYC, Intel Xeon).", "r²SCAN transmission in our DFT code (317 atoms): 228 s on one H100.", "PBEsol transmission in our DFT code (317 atoms): 195 s on one H100.", "LAK transmission in our DFT code (317 atoms): 470 s on one H100.", "r²SCAN transmission in our DFT code, 3 runs (79 to 159 atoms): 696 to 2,112 s each on 32 vCPUs (AMD EPYC 9755, Intel Xeon).", "PBEsol transmission in our DFT code, 3 runs (79 to 159 atoms): 555 to 1,935 s each on 32 vCPUs (AMD EPYC 9755, Intel Xeon).", "LAK transmission in our DFT code, 3 runs (79 to 159 atoms): 373 to 1,765 s each on 32 vCPUs (AMD EPYC, Intel Xeon).", "r²SCAN relaxation of a bicrystal and its third vector, in our DFT code, 2 runs (58 to 59 atoms): 205 to 333 s each on 16 vCPUs (Intel Xeon)."]}